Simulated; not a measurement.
{"formula": "Ti3GeC2", "space_group": "P6_3/mmc", "property": "orbital make-up of the electronic states", "method": {"name": "r²SCAN, with Löwdin's projections of the states", "program": "our DFT code", "known_error": "In our tests on 61 crystals, our DFT code and VASP agreed within 0.05 eV on a centre and 1 point on a share nine times in ten, but another choice of orbitals often changes a share by 10 to 60% of itself, and typically moves a centre by 0.1 eV, or by 0.3 for an early metal's d and 0.7 for a metal's p."}, "notes": ["Our DFT code projects the states on free atoms' orbitals, made orthogonal by Löwdin's method, and our own script averages over energy, so counts and shares are approximate.", "A shell's centre is the mean energy of the middle 80% of its filled states, over all its element's atoms, and its marks are the means around their 10% and 90% points. Its count includes its share of the bonds, so a formally empty shell has one too.", "Energies are from the Fermi level, and states are counted down to −17 eV. A shell may have gaps between its marks, so its centre is a mean and needn't be a level. Weight in a distant band can pull a mark far out, and the centre too.", "Densities of states are of both spins, and are converged to about 5%, except beside narrow peaks and in dips. Those at the Fermi level are averaged over about 0.1 eV, so beside a steep edge they take in its tail.", "The rest of the states lies in shells that aren't named, such as most elements' outer s, or in no orbital, as between the atoms. Most metals' empty p shells aren't projected on, so their neighbours' counts and shares take in part of that weight."], "structure": {"cell": {"a": 3.09, "c": 17.803}, "sites": [["Ti", "2a", 0, 0, 0], ["Ti", "4f", "1/3", "2/3", 0.1328], ["Ge", "2b", 0, 0, 0.25], ["C", "4f", "1/3", "2/3", 0.572]], "relaxed_in": "r²SCAN", "starting_structure": "a calculated one from the Materials Project"}, "values": {"filled_shells": {"Ti 3d": {"electrons_per_atom": 2.8, "centre_eV": -2.99, "lower_mark_eV": null, "upper_mark_eV": -0.7}, "Ge 4s": {"electrons_per_atom": 1.5, "centre_eV": -8.78, "lower_mark_eV": -11.1, "upper_mark_eV": -4.7}, "Ge 4p": {"electrons_per_atom": 2.9, "centre_eV": -3.24, "lower_mark_eV": null, "upper_mark_eV": -1.5}, "C 2p": {"electrons_per_atom": 3.4, "centre_eV": -3.56, "lower_mark_eV": -5.2, "upper_mark_eV": -2.3}}, "states_at_the_fermi_level_per_eV_per_atom": 0.33, "mean_states_per_eV_per_atom_in_ranges_from_the_fermi_level": {"−1.5 to 0 eV": 0.24, "−0.3 to 0 eV": 0.27, "0 to 0.3 eV": 0.35, "0 to 1.5 eV": 0.53}, "shares_at_the_fermi_level_percent": {"Ti 3d": 83, "Ge 4p": 8, "C 2p": 5, "Ge 4s": 1, "the rest": 4}, "states_at_the_fermi_level_per_eV_per_atom_of_its_element": {"Ti 3d": 0.54, "Ge 4s": 0.013, "Ge 4p": 0.15, "C 2p": 0.045}}, "ground_state": {"method": "r²SCAN", "program": "our DFT code", "energy_above_hull_meV_per_atom": 0, "magnetic_order": "none"}, "notes_on_the_results": {"notes": ["Part of Ti 3d lies far down, among the s bands, which pull its lower mark down to −7.7 eV, so that isn't given as a value.", "Part of Ge 4p lies far down, among the s bands, which pull its lower mark down to −7.4 eV, so that isn't given as a value.", "Within 1.5 eV of the Fermi level the density of states, per eV and atom and averaged over about 0.1 eV, is highest (0.90) at the upper end of that range. Within 1.5 eV of the Fermi level it is lowest (0.18) at −0.60 eV."]}, "run_times": {"this_property": ["Our DFT code, r²SCAN single point with density of states (12 atoms, 507 k-points, 2,304-point k-mesh for the density of states): 8 s on 16 vCPUs (AMD EPYC)."]}}